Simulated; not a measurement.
{"formula": "V2FeRu", "space_group": "P4/mmm", "property": "orbital make-up of the electronic states", "method": {"name": "r²SCAN, with Löwdin's projections of the states", "program": "our DFT code", "known_error": "In our tests on 61 crystals, our DFT code and VASP agreed within 0.05 eV on a centre and 1 point on a share nine times in ten, but another choice of orbitals often changes a share by 10 to 60% of itself, and typically moves a centre by 0.1 eV, or by 0.3 for an early metal's d and 0.7 for a metal's p."}, "notes": ["Our DFT code projects the states on free atoms' orbitals, made orthogonal by Löwdin's method, and our own script averages over energy, so counts and shares are approximate.", "A shell's centre is the mean energy of the middle 80% of its filled states, over all its element's atoms, and its marks are the means around their 10% and 90% points. Its count includes its share of the bonds, so a formally empty shell has one too.", "Energies are from the Fermi level, and states are counted down to −12 eV, or −17 for V 3d. A shell may have gaps between its marks, so its centre is a mean and needn't be a level. Weight in a distant band can pull a mark far out, and the centre too.", "Densities of states are of both spins, and are converged to about 5%, except beside narrow peaks and in dips. Those at the Fermi level are averaged over about 0.1 eV, so beside a steep edge they take in its tail.", "The rest of the states lies in shells that aren't named, such as most elements' outer s, or in no orbital, as between the atoms. Most metals' empty p shells aren't projected on, so their neighbours' counts and shares take in part of that weight.", "The remaining notes are on the crystal's structure and ground state.", "r²SCAN puts the magnetic metals Cr, Fe and Co too low in energy beside many of their compounds, so one that has been made can seem unstable, most of all where that element is among its competing phases.", "A non-collinear magnetic order, of which none was calculated, may be lower.", "r²SCAN can give a metal moments that are too large, or that the real one lacks, and can choose the wrong order."], "values": {"filled_shells": {"V 3d": {"electrons_per_atom": 3.9, "centre_eV": -2.47, "lower_mark_eV": -4.7, "upper_mark_eV": -0.4}, "Fe 3d": {"electrons_per_atom": 6.7, "centre_eV": -2.73, "lower_mark_eV": -4.4, "upper_mark_eV": -1.0}, "Ru 4d": {"electrons_per_atom": 7.3, "centre_eV": -3.53, "lower_mark_eV": -5.1, "upper_mark_eV": -1.7}}, "states_at_the_fermi_level_per_eV_per_atom": 1.01, "mean_states_per_eV_per_atom_in_ranges_from_the_fermi_level": {"−1.5 to 0 eV": 0.73, "−0.3 to 0 eV": 0.84, "0 to 0.3 eV": 1.13, "0 to 1.5 eV": 1.5}, "shares_at_the_fermi_level_percent": {"V 3d": 67, "Fe 3d": 14, "Ru 4d": 11, "the rest": 9}, "states_at_the_fermi_level_per_eV_per_atom_of_its_element": {"V 3d": 1.34, "Fe 3d": 0.55, "Ru 4d": 0.43}}, "structure": {"cell": {"a": 2.949, "c": 5.888}, "sites": [["V", "2g", 0, 0, 0.2404], ["Fe", "1c", 0.5, 0.5, 0], ["Ru", "1d", 0.5, 0.5, 0.5]], "relaxed_in": "r²SCAN", "starting_structure": "a calculated one from the Alexandria database"}, "ground_state": {"method": "r²SCAN", "program": "our DFT code", "energy_above_hull_meV_per_atom": 96, "magnetic_order": "ferrimagnetic"}, "notes_on_the_results": {"notes": ["Within 1.5 eV of the Fermi level the density of states, per eV and atom and averaged over about 0.1 eV, is highest (1.88) at +1.15 eV. Within 1.5 eV of the Fermi level it is lowest (0.51) at −0.85 eV."]}, "run_times": {"this_property": ["Our DFT code, r²SCAN single point with density of states (4 atoms, 864 k-points, 5,324-point k-mesh for the density of states, spin-polarised): 57 s on 4 vCPUs (AMD EPYC)."]}}